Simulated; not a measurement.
{"formula": "ZrFe4Al", "space_group": "F-43m", "property": "plasma frequency and Fermi velocity", "method": {"name": "r²SCAN", "program": "The DFT code and BoltzTraP2 26.3.1", "known_error": "In our tests on 28 metals, its plasma frequencies missed the measured ones by 13% in the median and were mostly too high, most of all in the magnets Fe and FeSn, at 1.7 and 2.6 times the measured."}, "notes": ["BoltzTraP2 interpolated the bands from 220 irreducible k-points. The sums over the Fermi surface are at 300 K, without spin–orbit coupling. The plasma frequency is Drude's, unscreened. All electrons are taken to have one mean free path λ, which isn't calculated. Correlations that make electrons heavier are left out.", "These are the figures of the magnetic order that is given, and can change much with that order.", "The remaining notes are on the crystal's structure and ground state.", "r²SCAN puts the magnetic metals Cr, Fe and Co too low in energy beside many of their compounds, so one that has been made can seem unstable, most of all where that element is among its competing phases.", "r²SCAN can give a metal moments that are too large, or that the real one lacks, and can choose the wrong order."], "structure": {"cell": {"a": 6.883}, "sites": [["Zr", "4a", 0, 0, 0], ["Fe", "16e", 0.6243, 0.6243, 0.6243], ["Al", "4c", 0.25, 0.25, 0.25]], "relaxed_in": "r²SCAN", "starting_structure": "a calculated one from the Materials Project"}, "values": {"plasma_frequency_eV": 3.16, "rms_fermi_velocity_1e5_m_per_s": 2.57, "resistivity_times_mean_free_path_1e-16_ohm_m2": 15.1, "spin_polarisation_of_current_percent": 48}, "ground_state": {"method": "r²SCAN", "program": "dft", "energy_above_hull_meV_per_atom": 38, "magnetic_order": "ferrimagnetic"}, "notes_on_the_results": {"notes": ["The mean plasma frequency is 2.72 eV for the majority spin and 1.61 eV for the minority spin, which add in squares. In these sums the two spins have 0.28 and 0.51 states per eV and atom, with root-mean-square velocities of 3.72 and 1.62 × 10⁵ m/s. With one relaxation time, the current's spin polarisation is 48%, in favour of the majority spin."]}, "run_times": {"this_property": ["r²SCAN single point with band energies, 2 runs (6 atoms, 10×10×10 k-mesh, spin-polarised): 16 s (bands at 45 k-points) and 24 s (bands at 104 k-points) on 4 vCPUs (AMD EPYC).", "r²SCAN single point with band energies, 3 runs (6 atoms, 10×10×10 k-mesh, spin-polarised): from 15 s (bands at 220 k-points) to 16 s (bands at 320 k-points) on 16 vCPUs (AMD EPYC), summing to 47 s.", "BoltzTraP2, band interpolation and Boltzmann transport, 3 runs (6 atoms, 13 bands): from 8 s (45 irreducible k-points) to 9 s (220 irreducible k-points) on 4 vCPUs (Intel Xeon), summing to 25 s.", "Together these used 17 vCPU-minutes."]}}